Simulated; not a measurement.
{"formula": "SrCuSeF", "space_group": "P4/nmm", "property": "electric field gradients and quadrupole couplings", "method": {"name": "r²SCAN", "program": "dft", "known_error": "In our tests on 74 crystals, 83 quadrupole couplings of various elements lay typically 10% from the measured ones, and within 25% four times in five, though small ones can be far off."}, "notes": ["The gradients are for atoms at rest. Vzz is the tensor's principal value of largest size. A coupling is the size of eQVzz/h, for the isotope's tabulated quadrupole moment Q (Stone, IAEA, INDC(NDS)-0833, 2021).", "The remaining notes are on the crystal's structure and ground state.", "r²SCAN puts Cu's and Ag's filled d levels too high, so such a compound's gap is typically 0.6 to 1.1 eV too narrow, and can close."], "structure": {"origin_choice": 2, "cell": {"a": 4.051, "c": 8.842}, "sites": [["Sr", "2c", 0.25, 0.25, 0.3392], ["Cu", "2a", 0.75, 0.25, 0], ["Se", "2c", 0.25, 0.25, 0.8317], ["F", "2b", 0.75, 0.25, 0.5]], "relaxed_in": "r²SCAN", "starting_structure": "a calculated one from the Materials Project"}, "values": {"sites": {"Sr": {"Vzz_1e21_V_per_m2": 1.05, "asymmetry": 0.0, "isotope": "87Sr", "quadrupole_coupling_size_MHz": 7.75, "highest_NQR_line_MHz": 1.29}, "Cu": {"Vzz_1e21_V_per_m2": 0.039, "asymmetry": 0.0, "Vzz_axis": "along c", "isotope": "63Cu", "quadrupole_coupling_size_MHz": 0.208, "highest_NQR_line_MHz": 0.104}, "Se": {"Vzz_1e21_V_per_m2": 0.22, "asymmetry": 0.0}, "F": {"Vzz_1e21_V_per_m2": 0.87, "asymmetry": 0.0}}}, "ground_state": {"method": "r²SCAN", "program": "dft", "energy_above_hull_meV_per_atom": 0, "magnetic_order": "none"}, "notes_on_the_results": {"notes": ["By Löwdin's projections, Cu's d orbitals hold 9.85 electrons, and dxy + dx²−y² − (dxz + dyz)/2 − dz² is +0.01, with z along the axis of Vzz. These counts move charge from anions to cations, so they compare only between sites with like neighbours, and to about 0.03 electron. A positive imbalance makes Vzz more positive, but uneven p orbitals, which aren't counted, often outweigh it."]}, "run_times": {"this_property": ["r²SCAN single point with electric field gradients (8 atoms, 294 k-points): 12 s on 4 vCPUs (Intel Xeon).", "r²SCAN single point (8 atoms, 294 k-points): 13 s on 4 vCPUs (Intel Xeon).", "Together these used 1.7 vCPU-minutes."]}}